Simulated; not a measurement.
{"formula": "CsBiIn2Cl6", "space_group": "R3", "property": "effective masses", "method": {"name": "r²SCAN+rVV10 without spin–orbit coupling or phonons, as the bare bands' conductivity masses, averaged over each edge's carriers at 300 K", "program": "The DFT code and BoltzTraP2 26.3.1"}, "notes": ["A carrier's mass is the harmonic mean over directions.", "The distance to the next band is the least at one k-point, among the states within 0.1 eV of the edge.", "Spin–orbit coupling on its heavy atoms can change the masses markedly.", "Coordinates of k are in the reciprocal axes of the conventional cell.", "The remaining notes are on the crystal's structure and ground state.", "Without spin–orbit coupling, the gap in r²SCAN+rVV10 of a compound of Pb, Bi or Po can be far wider than the real one, as it is in PbTe and Bi₂Te₃.", "With spin–orbit coupling a gap in r²SCAN+rVV10 is usually too narrow, so it needn't be nearer the real one than the gap without."], "caution": "Some of these results are doubtful; see the notes after them.", "values": {"electron_mass_mₑ": 1.7, "electron_masses_by_direction_mₑ": {"in the ab plane": 2.0, "along c": 1.3}, "electron_density_of_states_mass_mₑ": 1.7, "effective_density_of_conduction_states_at_300_K_per_cm3": 5.5e+19, "conduction_bottom_at": "zone-boundary point k = (0, 0, 1.5)", "distance_to_the_next_conduction_band_eV": 0.63, "hole_mass_mₑ": 4.6, "hole_masses_by_direction_mₑ": {"in the ab plane": 3.4, "along c": 18}, "hole_density_of_states_mass_mₑ": 6.8, "effective_density_of_valence_states_at_300_K_per_cm3": 4.5e+20, "valence_top_at": "near k = (0, 0, 0.83)", "distance_to_the_next_valence_band_eV": 0.3}, "structure": {"cell": {"a": 8.128, "c": 17.613}, "sites": [["Cs", "3a", 0, 0, 0], ["Bi", "3a", 0, 0, 0.4598], ["In", "3a", 0, 0, 0.2336], ["In", "3a", 0, 0, 0.7559], ["Cl", "9b", 0.0567, 0.3185, 0.5337], ["Cl", "9b", 0.0313, 0.7676, 0.3557]], "relaxed_in": "r²SCAN+rVV10", "starting_structure": "a calculated one from the Alexandria database"}, "ground_state": {"method": "r²SCAN+rVV10", "program": "dft", "energy_above_hull_meV_per_atom": 160, "magnetic_order": "none"}, "notes_on_the_results": {"notes": ["The remaining notes are on the crystal's structure and ground state.", "The crystal's relaxation moved far from the starting structure."], "on_the_method": {"known_error": "We have no test on bands as narrow as its holes', whose masses depend strongly on the functional, and whose real carriers often hop as small polarons."}}, "run_times": {"this_property": ["r²SCAN+rVV10 single point with band energies, 2 runs (10 atoms, 3×3×3 k-mesh): 7 s (bands at 1 k-point) and 19 s (bands at 30 k-points) on 4 vCPUs (Intel Xeon).", "r²SCAN+rVV10 single point with band energies, 4 runs (10 atoms, 3×3×3 k-mesh): from 8 s (bands at 58 k-points) to 30 s (bands at 320 k-points) on 16 vCPUs (Intel Xeon), summing to 87 s.", "BoltzTraP2, band interpolation and Boltzmann transport (10 atoms, 4 bands, 270 irreducible k-points): 4 s on 4 vCPUs (Intel Xeon).", "Together these used 25 vCPU-minutes."]}}